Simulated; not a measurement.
{"formula": "LaAu4In2", "space_group": "I4/mmm", "property": "optical response and colour of a metal", "method": {"name": "r²SCAN", "program": "dft", "known_error": "In our tests on 21 metals, its reflectance near 633 nm missed the measured one by 4 percentage points in the median, but by 19 to 28 in copper, TiN and AuAl₂, and in an earlier test by 38 in VN."}, "notes": ["The spectrum is that of independent particles, without local fields or spin–orbit coupling. The free electrons' damping isn't calculated, but taken as 0.1 eV. The transitions between bands are smeared by 0.1 eV, and their lifetimes, which would smooth peaks and dips, are left out.", "A reflectance is a flat surface's at normal incidence, and the colour is that of its mirror reflection in daylight. They and ε are means over polarisations. The film is free-standing and has that mean ε, and the sunlight is AM1.5G. The sphere is far smaller than the wavelength, and a value for a range is a mean over photon energy.", "r²SCAN puts the filled d bands of Au too high, so any transitions from them begin too low, in a true metal by some tenths of an eV. r²SCAN misplaces the f levels of La, so the transitions from or to them are unreliable.", "The lowest plasmon is taken as the first energy at which ε₁ rises through zero with an ε₂ under 2, or under 5 if that zero is sharp. The strongest peak of energy loss can lie far higher. Over 8 eV ε₁ often grazes zero, so the plasmon can be many eV wide, and another zero could have counted. Its energy hasn't been tested against measurement."], "values": {"unscreened_plasma_energy_of_free_electrons_eV": 4.66, "polarisation_of_plasmon_and_onset": "none, as they are those of the mean ε", "lowest_plasmon_eV": 11.16, "interband_onset_eV": null, "reflectance_percent": {"450 nm": 62, "550 nm": 66, "633 nm": 67, "650 nm": 66}, "permittivity_at_633_nm": {"ε1": -11, "ε2": 29}, "interband_ε2": {"0.5 eV": 58, "0.75 eV": 53, "1 eV": 37, "1.25 eV": 41, "1.5 eV": 36, "2 eV": 27, "3 eV": 11, "5 eV": 5.0}, "plasmonic_quality_−ε1/ε2_at_633_nm": 0.38, "colour_CIELAB": {"L*": 85, "a*": 0, "b*": 3, "C*": 3}, "sunlight_absorbed_by_an_opaque_piece_percent": 34, "daylight_through_a_10_nm_film_percent": 19, "width_of_hyperbolic_range_eV": 0.0, "absorption_of_a_small_sphere_in_water_um2_per_um3": {"400 to 700 nm": 15, "700 to 1350 nm": 3.9}, "mean_interband_ε2_from_800_to_2500_nm": 45}, "structure": {"cell": {"a": 7.19, "c": 5.731}, "sites": [["La", "2a", 0, 0, 0], ["Au", "8h", 0.3053, 0.3053, 0], ["In", "4d", 0, 0.5, 0.25]], "relaxed_in": "r²SCAN", "starting_structure": "a calculated one from the Alexandria database"}, "ground_state": {"method": "r²SCAN", "program": "dft", "energy_above_hull_meV_per_atom": 18, "magnetic_order": "none"}, "notes_on_the_results": {"notes": ["The free electrons' plasma energy is 4.66 eV (4.7 across c and 4.6 along c). The mean ε₁ first rises through zero at 1.11 eV, but with an ε₂ of 40 that is too damped to count as a plasmon. The lowest zero that is sharp, or has little loss, is the plasmon at 11.16 eV.", "The mean ε₂ of the transitions between bands is already over 1 at 0.3 eV, the lowest energy that is looked at, so no onset is given. A clear window, in which it stays under 1 just above the plasmon, is looked for only where the plasmon lies under 5 eV.", "At 633 nm, depending on the polarisation, it reflects 69% across c and 64% along c, a contrast of 4 points by the unrounded values.", "The absorption of a small sphere of it in water has no strong, clear peak between 0.5 and 5 eV, but rises to 88 μm² per μm³ by 5 eV. The sphere's plasmon needs ε₁ near −3.5 and a small ε₂.", "From 1.10 eV to 1.24 eV, ε₁ is negative for one polarisation and positive for another. But to count as hyperbolic it has to be larger in size than ε₂ in both, and no such range is 0.05 eV wide. Within that stretch it comes nearest at 1.16 eV, where ε is 0.94 + 44i across c and −0.82 + 37i along c."]}, "run_times": {"this_property": ["r²SCAN single point with independent-particle optics (7 atoms, 8×8×8 k-mesh, 55 empty bands): 19 min on 4 vCPUs (AMD EPYC)."]}}